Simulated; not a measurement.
{"formula": "ZrCl", "space_group": "R-3m", "property": "Seebeck coefficient against doping and temperature", "of": {"carriers": "holes"}, "method": {"name": "Boltzmann equation at a constant relaxation time, on HSE06's bands with spin–orbit coupling, as our own script fitted them to its levels and r²SCAN's", "program": "The DFT code and BoltzTraP2 26.3.1", "known_error": "In our tests on five undoped semimetals at 300 K, it had the wrong sign in two, and missed the measured coefficients by 8 to 79 μV/K, while it gave another, Fe₂VAl, a false gap of about 1 eV. In later tests with the DFT code on ScAs and WSi₂, whose bands overlap by over 1 eV, it had the right signs, and missed their small coefficients by up to 7 μV/K. Our only test on a doped crystal whose bands overlap by over 0.1 eV in r²SCAN was Cu₃SbSe₄, which is really a semiconductor, and there it missed measured coefficients by up to 370 μV/K. Our checks add no k-points between the lines that a note describes, so a value can occasionally be off by several times what they show, above all where many bands cross near an edge, as in a supercell."}, "notes": ["Each mass is that of one parabolic band with as many holes and the same conductivity or Seebeck coefficient. Those are of the holes alone, and count the undoped crystal's own among them.", "While one sign of carrier conducts, the coefficient depends on how the relaxation time changes with energy, and not on its length. The second set of values has scattering in proportion to the density of states, which in doped crystals missed measurements by more, nearly always falling short, and sometimes had the wrong sign. Among undoped semimetals it had the measured sign in CoSi, NbP, NbAs, TaAs and ScAs, but on r²SCAN's bands not in Fe₂VAl.", "Doping only moves the Fermi level in the static crystal's bands, which is crude at 10²¹ per cm³. Phonon drag and polarons are left out, and whether the crystal can be so doped or so heated isn't calculated."], "caution": "Some of these results are doubtful; see the notes after them.", "structure": {"cell": {"a": 3.428, "c": 26.627}, "sites": [["Zr", "6c", 0, 0, 0.1222], ["Cl", "6c", 0, 0, 0.3904]], "relaxed_in": "r²SCAN+rVV10", "starting_structure": "a calculated one from the Materials Project"}, "values": {"net_doping_per_cm3": [1e+18, 1e+19, 1e+20, 1e+21], "seebeck_coefficient_microvolt_per_K": {"300 K": [-30, -29, -15, 14], "600 K": [-32, -31, -18, 28], "900 K": [-34, -33, -22, 36]}, "seebeck_coefficient_with_scattering_by_density_of_states_microvolt_per_K": {"300 K": [95, 96, 94, 9], "600 K": [88, 88, 85, 19], "900 K": [82, 82, 79, 29]}, "seebeck_coefficient_by_axis_microvolt_per_K": {"a": {"300 K": [-29, -28, -14, 14], "600 K": [-32, -30, -17, 28], "900 K": [-33, -32, -22, 36]}, "c": {"300 K": [-116, -118, -146, null], "600 K": [null, null, null, null], "900 K": [null, null, null, null]}}, "conductivity_over_relaxation_time_1e18_per_ohm_m_s": {"300 K": [14, 14, 14, 33], "600 K": [19, 19, 18, 33], "900 K": [23, 23, 23, 33]}, "conductivity_over_relaxation_time_by_axis_1e18_per_ohm_m_s": {"a": {"300 K": [21, 21, 20, 50], "600 K": [28, 28, 27, 50], "900 K": [35, 35, 35, 50]}, "c": {"300 K": [0.56, 0.55, 0.43, null], "600 K": [null, null, null, null], "900 K": [null, null, null, null]}}, "undoped_seebeck_coefficient_microvolt_per_K": {"300 K": -30, "600 K": -33, "900 K": -34}, "undoped_seebeck_coefficient_with_scattering_by_density_of_states_microvolt_per_K": {"300 K": 95, "600 K": 88, "900 K": 82}, "undoped_seebeck_coefficient_by_axis_microvolt_per_K": {"a": {"300 K": -29, "600 K": -32, "900 K": -34}, "c": {"300 K": -116, "600 K": null, "900 K": null}}, "undoped_conductivity_over_relaxation_time_1e18_per_ohm_m_s": {"300 K": 14, "600 K": 19, "900 K": 23}, "undoped_conductivity_over_relaxation_time_by_axis_1e18_per_ohm_m_s": {"a": {"300 K": 21, "600 K": 28, "900 K": 35}, "c": {"300 K": 0.56, "600 K": null, "900 K": null}}, "undoped_carriers_of_each_sign_per_cm3": {"300 K": 2.3e+20, "600 K": 3e+20, "900 K": 4e+20}, "fermi_level_below_the_valence_band_top_eV": {"300 K": [0.08, 0.08, 0.09, 0.4], "600 K": [0.11, 0.11, 0.12, 0.4], "900 K": [0.14, 0.14, 0.16, 0.4]}, "conductivity_mass_in_electron_masses": {"300 K": [0.77, 0.76, 0.76, 0.84], "600 K": [0.76, 0.76, 0.76, 0.86], "900 K": [0.78, 0.78, 0.78, 0.88]}, "seebeck_mass_in_electron_masses": {"300 K": [1.1, 1.1, 0.99, 0.47], "600 K": [0.83, 0.83, 0.8, 0.48], "900 K": [0.7, 0.7, 0.69, 0.49]}, "highest_power_factor_over_relaxation_time_1e10_W_per_m_K2_s": {"300 K": 1.6, "600 K": 3.2, "900 K": 4.3}, "doping_at_that_power_factor_per_cm3": {"300 K": 5e+20, "600 K": 7e+20, "900 K": 1e+21}, "seebeck_coefficient_at_that_power_factor_microvolt_per_K": {"300 K": 29, "600 K": 35, "900 K": 36}, "overlap_of_these_bands_eV": 0.1}, "ground_state": {"method": "r²SCAN+rVV10", "program": "dft", "energy_above_hull_meV_per_atom": 0, "magnetic_order": "none"}, "notes_on_the_results": {"notes": ["The bands are r²SCAN's, corrected by a fit to HSE06's own levels at 62 k-points. Near the edges the fit misses a point that is left out of it by about 1 meV, on average.", "The bands have an overlap of 0.10 eV, against an overlap of 0.19 eV in r²SCAN with spin–orbit coupling. A narrow gap or an overlap can change much with the method, and these results with it.", "Within 0.3 eV of their top, the valence bands have maxima at the zone-boundary point k = (0, 0, 1.5) (one valley). Here k is in the reciprocal axes of the conventional cell. Valleys with a barrier of under 15 meV between them count as one. Where two bands cross, the interpolation can make the crossing look like a valley.", "The sums count the calculated bands' states within 1.2 eV of the band edges, with BoltzTraP2's limit on the Fermi function's argument (fd._FD_XMAX) set to 60. For the second set, our script finds the mean squared velocity at each energy in bins of 0.005 meV, on up to eight randomly shifted k-meshes.", "BoltzTraP2 interpolated the bands from 1,439 k-points that symmetry leaves distinct, and misses further points near the edges by about 1 meV. The crystal's lattice planes lie up to 8.9 Å apart, so each k-point near a band edge was put on a line of 16 across the zone, at right angles to those planes. As a check, the sums were repeated with lines of half as many, and with a Fourier series that is smoother from one line to the next, and on a coarser mesh of the interpolated bands, each time with other random shifts. That changes the given tables of Seebeck coefficients and conductivities by 3% or less, with a coefficient's size taken as at least 86 μV/K and at most 500. The values along an axis are null wherever it conducts under 2% as well as the best, since the fit's errors of a few meV can exceed the bands' own dispersion along it.", "If the real crystal has a gap, even HSE06 may leave it too narrow or closed, since the structure was relaxed without one, which can move the bonds that set it.", "The undoped crystal's own electrons and holes change the coefficient by 10 μV/K or more up to 10²⁰ per cm³ at 300 K, up to 10²⁰ at 600 K and up to 10²⁰ at 900 K, and the second set's often at heavier doping and lower temperature too. Those values, of which some even have their sign reversed, hang on the overlap, and on giving electrons and holes the same relaxation time.", "The undoped values hang on the overlap, and the coefficient above all on the assumption that electrons and holes have the same relaxation time. At 300, 600 and 900 K the two sets disagree even in its sign, so the bands alone don't settle it.", "The values without an axis are for grains of all orientations side by side. It can conduct under 5% as well along c as it does at best, so the coefficient there is of little use, and a few carriers of the other sign can set it.", "The highest power factor is sought among the dopings of 10¹⁷ to 10²¹ per cm³ that give the coefficient the carriers' own sign, and leave the Fermi level within 0.5 eV of the overlap. At 900 K it is still rising at one of those limits. At 300, 600 and 900 K its coefficient is under 100 μV/K in size, so the carriers' own conduction of heat would leave a poor thermoelectric."]}, "run_times": {"this_property": ["r²SCAN single point, 2 runs (4 atoms): 3 s (98 k-points) and 20 s (2,700 k-points) on 4 vCPUs.", "r²SCAN single point with band energies, 2 runs (4 atoms, 578 k-points): 7 s (bands at 8 k-points) and 13 s (bands at 267 k-points) on 4 vCPUs (AMD EPYC).", "r²SCAN single point with band energies (4 atoms, 578 k-points, bands at 1,008 k-points): 9 s on 16 vCPUs (AMD EPYC).", "r²SCAN+SOC single point with band energies, 6 runs (4 atoms, 722 k-points): from 6 s (bands at 8 k-points) to 17 s (bands at 256 k-points) on 16 vCPUs (AMD EPYC), summing to 62 s.", "Gaussian-process model of a hybrid's correction to the bands, 3 runs: 2 s each on 4 vCPUs (AMD EPYC), summing to 6 s.", "HSE06+SOC single point with band energies, 2 runs (4 atoms, 100 k-points, light settings): 39 s (bands at 20 k-points) and 42 s (bands at 28 k-points) on 16 vCPUs (AMD EPYC).", "r²SCAN+SOC single point with band energies, 4 runs (4 atoms, 722 k-points): from 14 s (bands at 245 k-points) to 18 s (bands at 246 k-points) on 16 vCPUs (Intel Xeon), summing to 66 s.", "BoltzTraP2, band interpolation and Boltzmann transport, 4 runs (4 atoms, 5 bands): from 20 s (731 irreducible k-points) to 51 s (1,439 irreducible k-points) on 4 vCPUs (Intel Xeon), summing to 1.9 min.", "BoltzTraP2, band interpolation and search for valleys (4 atoms, 5 bands, 462 irreducible k-points): 6 s on 4 vCPUs (Intel Xeon).", "Together these used 70 vCPU-minutes."]}}